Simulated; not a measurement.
{"formula": "Al2Se3", "space_group": "Pnma", "property": "relaxed structure and formation energy", "method": {"name": "r²SCAN", "program": "dft", "known_error": "On compounds other than oxides and halides in our tests, it missed measured formation enthalpies by 0.06 eV per atom and volumes by 1.6% on average. Its competing phases and elements may have used any of our builds. Put on one zero, their energies agreed within 0.13 meV per atom in nine of ten, but about one magnetic run in fifty ended in another state."}, "notes": ["A learned potential took the relaxation's first steps, and DFT finished it. No distortion of lower symmetry was looked for, except any that an order of spins or orbitals brings, so the crystal may be unstable against one.", "The hull is built from a list of measured and predicted phases of these elements, in the same method. Most of those were relaxed by a learned potential and then loosely by DFT, which in a few left the potential's cell as it was.", "A label such as Al1 counts that element's sites, in the structure's order.", "The formation energy is relative to fcc Al and trigonal Se.", "The gap in r²SCAN is typically 20 to 30% too narrow, by our tests."], "values": {"formation_energy_eV_per_atom": -1.006, "energy_above_hull_meV_per_atom": 0, "cohesive_energy_eV_per_atom": 3.96, "band_gap_eV": 2.77, "gap_is_direct": false, "least_direct_gap_eV": 2.86, "density_g_per_cm3": 3.99, "volume_Å3_per_atom": 24.24, "magnetic_order": "none", "dimensions_of_bonding": 3, "is_polar": false, "nearest_neighbours_Å": {"Al–Se": 2.38}, "neighbours": {"Al1": "6 Se at 2.53 to 2.64 Å [AlSe₆ octahedron, angles 81 to 95°]", "Al2": "4 Se (1 at 2.38, 2 at 2.39 and 1 at 2.40 Å) [AlSe₄ tetrahedron, angles 103 to 117°]", "Se1": "4 Al (1 at 2.40, 2 at 2.62 and 1 at 2.64 Å)", "Se2": "3 Al (2 at 2.39 and 1 at 2.61 Å)", "Se3": "3 Al (1 at 2.38 and 2 at 2.53 Å)"}, "shortest_distances_of_other_pairs_Å": {"Al–Al": 3.25}, "lowest_mixture_of_other_formulas": [{"formula": "Al7Se10", "space_group": "R32", "share_of_atoms": 0.971, "formation_energy_eV_per_atom": -0.99, "structure_is_by_analogy": true}, {"formula": "Se", "share_of_atoms": 0.029}], "energy_above_that_mixture_meV_per_atom": -44}, "measured": ["Measured on Al2Se3 (wurtzite, P63mc): band gap 3.1 eV (298 K).", "Measured on Al2Se3 (defect wurtzite, P63mc): band gap 3.1 eV (300 K).", "Measured on Al2Se3 (phase not stated): cohesive energy 3.93 eV per atom (heats of formation).", "Measured on Al2Se3 (α): density 3.91 g/cm³.", "Measured on Al2Se3 (phase not stated): formation enthalpy -135 kcal/mol (298 K).", "Measured on Al2Se3 (phase not stated): formation enthalpy -540 kJ/mol (298 K).", "Measured on Al2Se3 (phase not stated): formation enthalpy -129 kcal/mol (298 K).", "Measured on Al2Se3 (Cc): volume 24.63 Å³/atom (diffraction)."], "structure": {"cell": {"a": 10.328, "b": 3.742, "c": 12.543}, "sites": [["Al", "4c", 0.1016, 0.25, 0.1128], ["Al", "4c", 0.2658, 0.25, 0.794], ["Se", "4c", 0.0748, 0.25, 0.9032], ["Se", "4c", 0.0935, 0.25, 0.3204], ["Se", "4c", 0.2336, 0.25, 0.6064]], "relaxed_in": "r²SCAN", "before_relaxation": {"source": "a guess, made by putting other elements into another crystal's structure, and relaxing or resizing it with learned potentials", "space_group": "Pnma", "cell": {"a": 10.326, "b": 3.746, "c": 12.557}, "sites": [["Al", "4c", 0.1039, 0.25, 0.1117], ["Al", "4c", 0.2634, 0.25, 0.7928], ["Se", "4c", 0.0734, 0.25, 0.9024], ["Se", "4c", 0.0963, 0.25, 0.3191], ["Se", "4c", 0.2319, 0.25, 0.6049]]}}, "notes_on_the_results": {"notes": ["Through its 6 Se, Al1 shares edges with 6 Al, and corners with 3 Al (Al–Se–Al 119 to 122°). Through its 4 Se, Al2 shares edges with 2 Al, and corners with 5 Al (Al–Se–Al 103 to 122°).", "Another structure of this formula, a measured one (COD 2310488) in space group Cc, is level with the crystal, and its volume is about 5% larger.", "The relaxed crystal is itself among the listed phases, one built by analogy with a form of GaCrSe₃.", "No moments survive from a start with parallel spins.", "The band gap is indirect, from a point near k = (0.21, 0.13, 0) to the zone-boundary point k = (0, 0.5, 0.5). The least direct gap lies at Γ. Here k is in the reciprocal axes of the conventional cell."]}, "run_times": {"relaxation_and_ground_state": ["The learned potential PET-MAD, first guess at the structure, which DFT may not use (20 atoms): 9 s on 4 vCPUs (AMD EPYC).", "r²SCAN single point, 2 runs (20 atoms): 22 s (20 k-points, spin-polarised) and 26 s (84 k-points) on 4 vCPUs (Intel Xeon).", "r²SCAN relaxation (20 atoms, 20 k-points, 7 steps): 9 s on 16 vCPUs (Intel Xeon).", "r²SCAN single point with band energies, 2 runs (20 atoms, 20 k-points): 12 s (bands at 28 k-points) and 20 s (bands at 63 k-points) on 16 vCPUs (Intel Xeon).", "r²SCAN single point with band energies (20 atoms, 20 k-points, bands at 10 k-points): 19 s on 4 vCPUs (Intel Xeon).", "Together these used 16 vCPU-minutes."]}}